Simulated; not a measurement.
{"material": "amorphous SiO₂/largely crystalline HfO₂ with an oxide layer of 75% Sc and 25% Ag", "family": "dipole layers between amorphous silica and largely crystalline hafnia", "design": {"dopant": "Sc", "codopant": "Ag", "share": 25}, "added_cations_1e14_per_cm2": {"Ag": 1.81, "Sc": 5.44}, "method": "Learned potentials made this structure. NEP89 quenched the two films, and PET-MAD relaxed them, and then, with every mass set to 25 u, melted the middle of the stack at 5000 K, held it at 3200 K for 4.5 ps, cooled it to 1400 K in 9 ps and then to 100 K, and relaxed it. r²SCAN at 500 eV (PAW, Γ point, dipole correction) then relaxed it for up to 12 steps, towards 0.12 eV/Å. Atoms tagged 0 stayed where the potentials put them, and those tagged 2 moved as one body. The undoped stacks' and crystalline oxides' values were calculated beforehand in the DFT code, with the same PAW files. A threshold shift is the vacuum step of a blank, which is the same stack with a layer of HfO₂, less this stack's.", "check_against_measurements": "This method missed its check: for six elements, differences between mean shifts were 0.32 V off, where 0.25 was allowed and predicting no change gives 0.44. That supports a large change's direction, and not its size. The other quantities are unchecked. No measured shift was compared for Ag. Measured with Sc alone, in other stacks: −0.05 V for a whole film of its oxide, with fixed charge taken out (Adachi et al., ECS Transactions 11(4), 157, 2007).", "limits": "There is no silicon channel, gate metal or fixed charge, and the layer was put at the interface by hand. The potentials have no explicit long-range electrostatics. PET-MAD's energies favour large dipoles more than r²SCAN's do, so it probably exaggerates differences between layers. The slab's free faces can set its gap. The melt's height is fixed by an assumed volume for each oxide, which the added thickness mostly repeats.", "note": "This is one small glass. Its step scatters from glass to glass by 0.6 to 1.2 V, depending on the layer, so only the mean of many is a prediction. A state's shares are as the DFT code divides it among the atoms, and another division would give other shares.", "zero_of_the_shifts": "The blank only adds HfO₂ to HfO₂, which should shift nothing, yet its vacuum step lies 0.26 ± 0.05 V from that of the stack with no layer, for an unknown cause. So the zero of these shifts is unsure by about that much, and those from the blank were mostly more negative than the measured ones.", "threshold_shift_of_all_cells_V": {"mean": -0.388, "standard_error": 0.074, "cells": 125, "mean_from_the_stack_with_no_layer": -0.122}, "r2SCAN": {"vacuum_step_hafnia_less_silica_eV": -1.626, "slab_gap_eV": 3.645, "highest_filled_state_shares": {"Si": 0.01, "O": 0.6, "Hf": 0.01, "Sc": 0.01, "Ag": 0.37}, "lowest_empty_state_shares": {"Si": 0.03, "O": 0.48, "Hf": 0.11, "Sc": 0.13, "Ag": 0.26}, "threshold_shift_V": -0.157, "largest_force_left_eV_per_angstrom": 0.079, "dopants": {"Ag": {"effective_coordination_number": 3.19, "oxygen_bond_angstrom": 2.378, "share_of_its_oxygens_on_Si": 0.71, "share_of_its_oxygens_on_Hf": 0.29}, "Sc": {"effective_coordination_number": 4.75, "oxygen_bond_angstrom": 2.053, "share_of_its_oxygens_on_Si": 0.42, "share_of_its_oxygens_on_Hf": 0.62}}, "Si_O_Si_bridges": 43, "oxygens_on_one_Si": 10, "O_O_bonds": 0}, "structure_from_the_learned_potentials": {"cell_angstrom": [10.5, 10.5, 29.0], "elements": "Si Si Si O O Si O Si O O O O O Si O Si O Si O O O Si O O Si O O O O O Si Si Si O Si Si O Si O O O O Si O Si O O O O O Si Si O O O Si Si O O O Si O O Si O O O O O O O O O O Hf O Hf Hf Hf O O Hf O O O O O O Hf Hf O Hf Hf O O Hf Hf O O Hf Hf Hf O O O Hf O Hf O Hf Hf O O O O O Hf O O Hf O O O O O O O O O O Hf O O O O O Hf O O Hf O O O Hf Sc Sc Sc O Ag Sc O Ag O O O O O Sc O O O Sc", "tags": "011111111000010101011101111100100011001111100111110000000001000010010111211122221121122112212122121221212111221211121122111121211211222121222221111111111111111111", "positions_angstrom": [[6.223, 4.49, 6.694], [7.441, 4.144, 9.509], [8.525, 1.126, 11.831], [4.053, 0.162, 13.066], [2.483, 4.126, 14.428], [1.246, 5.671, 11.203], [0.823, 4.705, 9.939], [0.935, 0.682, 12.302], [0.735, 5.174, 12.659], [4.187, 0.811, 6.043], [7.568, 8.087, 6.145], [6.368, 3.982, 8.221], [7.666, 4.291, 5.946], [10.279, 7.118, 16.124], [9.73, 7.758, 7.626], [3.82, 1.338, 12.021], [4.166, 2.169, 8.237], [7.257, 8.991, 12.097], [9.373, 4.705, 7.88], [10.087, 1.521, 11.903], [6.54, 8.706, 13.54], [3.809, 7.04, 11.322], [4.89, 8.663, 6.498], [1.068, 9.81, 11.443], [1.012, 4.819, 14.251], [7.563, 5.751, 9.648], [0.698, 7.193, 10.912], [6.449, 9.724, 10.849], [3.679, 10.112, 8.336], [10.27, 10.38, 7.353], [7.287, 10.385, 9.576], [9.988, 9.17, 8.367], [6.169, 7.696, 6.954], [6.127, 0.39, 8.518], [6.691, 7.043, 10.003], [6.308, 3.186, 12.271], [9.416, 6.224, 5.596], [9.2, 7.764, 6.091], [8.961, 3.489, 9.748], [7.437, 2.051, 12.611], [5.218, 6.735, 10.594], [2.219, 1.664, 12.001], [1.459, 8.583, 10.471], [8.571, 9.499, 9.044], [10.389, 3.931, 8.892], [7.6, 7.634, 11.266], [8.038, 1.122, 10.286], [0.545, 0.86, 16.52], [2.869, 5.711, 11.187], [0.731, 6.178, 15.173], [9.216, 4.729, 6.25], [3.746, 9.859, 6.716], [6.428, 7.874, 8.577], [5.076, 3.48, 6.088], [2.205, 9.547, 6.176], [0.645, 10.102, 6.02], [0.906, 2.618, 6.351], [0.977, 9.071, 8.987], [0.717, 1.18, 5.548], [6.52, 3.622, 10.746], [3.995, 2.358, 6.617], [5.842, 6.102, 6.655], [2.51, 2.918, 6.225], [4.596, 0.791, 8.999], [4.327, 0.946, 10.548], [0.59, 2.769, 7.971], [10.373, 3.712, 5.674], [3.042, 8.255, 10.518], [10.183, 8.895, 5.325], [8.678, 7.115, 15.669], [8.462, 10.067, 12.443], [10.42, 3.785, 14.827], [9.746, 4.682, 21.853], [6.164, 0.782, 17.874], [1.177, 9.888, 17.89], [8.706, 1.473, 14.997], [0.997, 0.548, 22.146], [6.246, 8.456, 23.243], [2.742, 3.209, 23.245], [6.246, 9.93, 21.854], [2.975, 0.652, 17.925], [9.687, 2.26, 19.52], [6.245, 1.957, 21.66], [0.914, 0.768, 19.639], [4.586, 8.645, 19.492], [4.494, 1.913, 23.618], [0.996, 1.918, 23.618], [4.481, 1.159, 20.038], [6.307, 2.002, 19.597], [9.745, 3.211, 23.245], [2.747, 9.932, 21.859], [9.809, 7.553, 19.548], [6.242, 3.208, 23.245], [0.991, 3.277, 19.884], [0.996, 7.166, 23.619], [9.749, 8.46, 23.247], [4.514, 9.743, 17.741], [2.746, 1.96, 21.66], [8.116, 6.047, 19.865], [4.495, 0.546, 22.145], [4.493, 5.794, 22.138], [7.977, 10.018, 18.358], [6.249, 7.206, 21.656], [6.472, 8.646, 17.83], [7.991, 1.913, 23.616], [2.854, 7.496, 19.494], [10.318, 6.524, 17.7], [2.628, 1.957, 19.47], [7.996, 7.163, 23.612], [0.995, 5.799, 22.142], [6.34, 7.338, 19.51], [0.992, 4.36, 23.672], [7.711, 3.422, 16.548], [2.886, 3.564, 18.255], [7.899, 9.936, 16.146], [4.494, 4.354, 23.666], [1.148, 4.791, 18.529], [9.916, 3.822, 18.001], [9.752, 1.962, 21.661], [2.746, 8.458, 23.245], [7.991, 8.552, 19.846], [2.786, 8.669, 17.686], [4.942, 9.131, 15.838], [4.53, 6.073, 19.957], [7.994, 4.355, 23.667], [7.976, 3.276, 19.806], [9.748, 9.932, 21.858], [0.925, 6.044, 20.042], [7.955, 0.729, 20.054], [6.245, 4.68, 21.853], [4.465, 5.001, 17.923], [8.88, 1.363, 17.854], [4.497, 7.161, 23.612], [2.744, 7.209, 21.658], [9.756, 7.212, 21.659], [0.35, 8.654, 16.061], [7.994, 5.794, 22.14], [5.323, 2.142, 15.241], [2.742, 4.682, 21.856], [7.995, 0.544, 22.145], [4.498, 9.603, 23.67], [7.994, 9.604, 23.671], [0.998, 9.608, 23.675], [6.985, 1.629, 16.059], [9.924, 10.334, 15.175], [4.529, 9.002, 13.864], [9.721, 2.658, 16.257], [4.723, 2.65, 12.444], [2.097, 1.938, 15.107], [4.548, 3.851, 14.524], [1.141, 8.561, 19.653], [7.83, 5.208, 14.721], [4.683, 5.033, 16.025], [9.757, 9.2, 18.251], [3.95, 7.448, 12.866], [0.84, 0.272, 13.846], [5.738, 3.576, 18.592], [6.943, 8.3, 15.812], [6.297, 6.06, 17.942], [2.696, 6.09, 18.056], [6.268, 4.333, 13.402], [7.7, 4.586, 18.309]]}, "structure_after_r2SCAN": {"cell_angstrom": [10.5, 10.5, 29.0], "elements": "Si Si Si O O Si O Si O O O O O Si O Si O Si O O O Si O O Si O O O O O Si Si Si O Si Si O Si O O O O Si O Si O O O O O Si Si O O O Si Si O O O Si O O Si O O O O O O O O O O Hf O Hf Hf Hf O O Hf O O O O O O Hf Hf O Hf Hf O O Hf Hf O O Hf Hf Hf O O O Hf O Hf O Hf Hf O O O O O Hf O O Hf O O O O O O O O O O Hf O O O O O Hf O O Hf O O O Hf Sc Sc Sc O Ag Sc O Ag O O O O O Sc O O O Sc", "tags": "011111111000010101011101111100100011001111100111110000000001000010010111211122221121122112212122121221212111221211121122111121211211222121222221111111111111111111", "positions_angstrom": [[6.223, 4.49, 6.694], [7.478, 4.142, 9.47], [8.617, 1.132, 11.758], [4.091, 0.204, 13.081], [2.635, 4.124, 14.289], [1.34, 5.687, 11.111], [0.857, 4.747, 9.862], [1.05, 0.722, 12.209], [0.846, 5.152, 12.546], [4.187, 0.811, 6.043], [7.568, 8.087, 6.145], [6.368, 3.982, 8.221], [7.666, 4.291, 5.946], [10.497, 7.148, 15.932], [9.73, 7.758, 7.626], [3.894, 1.367, 12.011], [4.166, 2.169, 8.237], [7.357, 8.993, 12.022], [9.373, 4.705, 7.88], [10.184, 1.513, 11.776], [6.622, 8.683, 13.441], [3.882, 7.034, 11.243], [4.89, 8.663, 6.498], [1.262, 9.848, 11.384], [1.182, 4.845, 14.121], [7.623, 5.744, 9.601], [0.806, 7.222, 10.899], [6.488, 9.734, 10.839], [3.679, 10.112, 8.336], [10.27, 10.38, 7.353], [7.298, 10.4, 9.553], [9.988, 9.17, 8.367], [6.169, 7.696, 6.954], [6.127, 0.39, 8.518], [6.765, 7.035, 9.969], [6.411, 3.185, 12.215], [9.416, 6.224, 5.596], [9.2, 7.764, 6.091], [8.996, 3.486, 9.754], [7.539, 2.053, 12.561], [5.326, 6.712, 10.614], [2.308, 1.743, 11.944], [1.564, 8.595, 10.422], [8.571, 9.499, 9.044], [10.389, 3.931, 8.892], [7.721, 7.656, 11.179], [8.069, 1.137, 10.235], [0.704, 0.881, 16.386], [2.96, 5.702, 11.061], [0.98, 6.241, 14.992], [9.216, 4.729, 6.25], [3.746, 9.859, 6.716], [6.428, 7.874, 8.577], [5.076, 3.48, 6.088], [2.205, 9.547, 6.176], [0.645, 10.102, 6.02], [0.906, 2.618, 6.351], [0.977, 9.071, 8.987], [0.717, 1.18, 5.548], [6.561, 3.601, 10.688], [3.995, 2.358, 6.617], [5.842, 6.102, 6.655], [2.51, 2.918, 6.225], [4.596, 0.791, 8.999], [4.39, 0.925, 10.553], [0.59, 2.769, 7.971], [10.373, 3.712, 5.674], [3.142, 8.236, 10.401], [10.183, 8.895, 5.325], [8.911, 7.17, 15.443], [8.558, 10.071, 12.363], [10.554, 3.88, 14.728], [9.962, 4.661, 21.619], [6.361, 0.768, 17.662], [1.383, 9.866, 17.691], [8.902, 1.478, 14.812], [1.213, 0.526, 21.912], [6.462, 8.435, 23.009], [2.958, 3.188, 23.012], [6.462, 9.908, 21.62], [3.161, 0.642, 17.702], [9.893, 2.247, 19.303], [6.461, 1.936, 21.427], [1.121, 0.752, 19.447], [4.794, 8.618, 19.303], [4.71, 1.891, 23.384], [1.211, 1.896, 23.384], [4.693, 1.124, 19.799], [6.524, 1.99, 19.372], [9.961, 3.19, 23.012], [2.963, 9.911, 21.626], [10.006, 7.547, 19.33], [6.458, 3.187, 23.011], [1.207, 3.26, 19.656], [1.212, 7.144, 23.385], [9.964, 8.439, 23.013], [4.72, 9.739, 17.573], [2.962, 1.939, 21.426], [8.336, 6.035, 19.655], [4.711, 0.524, 21.911], [4.709, 5.773, 21.905], [8.171, 10.0, 18.142], [6.464, 7.185, 21.422], [6.668, 8.635, 17.633], [8.207, 1.892, 23.383], [3.053, 7.472, 19.267], [10.508, 6.529, 17.489], [2.837, 1.939, 19.243], [8.212, 7.142, 23.378], [1.211, 5.778, 21.909], [6.552, 7.323, 19.288], [1.207, 4.338, 23.438], [7.898, 3.421, 16.351], [3.114, 3.554, 18.048], [8.075, 9.923, 15.944], [4.71, 4.333, 23.433], [1.361, 4.768, 18.308], [10.101, 3.82, 17.817], [9.967, 1.941, 21.428], [2.962, 8.437, 23.011], [8.189, 8.54, 19.638], [3.004, 8.656, 17.495], [5.124, 9.124, 15.69], [4.743, 6.048, 19.722], [8.21, 4.334, 23.434], [8.187, 3.259, 19.612], [9.964, 9.911, 21.625], [1.147, 6.025, 19.812], [8.161, 0.707, 19.835], [6.46, 4.658, 21.619], [4.682, 4.996, 17.724], [9.023, 1.374, 17.646], [4.713, 7.14, 23.378], [2.96, 7.188, 21.425], [9.972, 7.19, 21.426], [0.59, 8.676, 15.904], [8.21, 5.773, 21.907], [5.478, 2.187, 15.138], [2.958, 4.661, 21.623], [8.211, 0.523, 21.912], [4.714, 9.581, 23.436], [8.21, 9.583, 23.437], [1.214, 9.587, 23.442], [7.166, 1.637, 15.866], [10.062, 10.326, 15.042], [4.592, 8.994, 13.769], [9.9, 2.646, 16.084], [4.833, 2.655, 12.415], [2.299, 1.942, 15.018], [4.695, 3.886, 14.403], [1.345, 8.546, 19.437], [8.091, 5.207, 14.526], [4.882, 5.133, 15.833], [9.954, 9.204, 18.054], [3.969, 7.45, 12.789], [0.961, 0.308, 13.744], [5.955, 3.568, 18.383], [7.112, 8.282, 15.611], [6.534, 6.048, 17.727], [2.899, 6.073, 17.832], [6.411, 4.364, 13.306], [7.921, 4.571, 18.108]]}, "run_times": ["melt and quench of 2 cells with the learned potential PET-MAD, 64 runs (162 atoms): 1,986 to 4,595 s each on 4 vCPUs (AMD EPYC, Intel Xeon).", "r²SCAN relaxation, 125 runs (162 atoms): 136 to 668 s each on 16 vCPUs (AMD EPYC, Intel Xeon).", "HSE06 single point, 4 runs (162 atoms): 524 to 683 s each on 16 vCPUs (AMD EPYC)."]}